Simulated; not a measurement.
{"formula": "Ra(BF4)Cl", "space_group": "Pmn2_1", "property": "band gap", "method": {"name": "HSE06, without phonons or spin–orbit coupling, but for the values that name the coupling", "program": "dft"}, "notes": ["The change that spin–orbit coupling makes to the gap is from HSE06 made self-consistent with it.", "Coordinates of k are in the reciprocal axes of the conventional cell.", "The remaining notes are on the crystal's structure and ground state.", "Nearly all the compounds of Ra from which the hull is built are copies of like elements' compounds, so a missing competing phase is likelier than usual."], "values": {"band_gap_eV": 7.05, "gap_type": "direct", "valence_top_at": "Γ", "conduction_bottom_at": "Γ", "least_direct_gap_eV": 7.05, "band_gap_with_spin_orbit_eV": 7.02, "least_direct_gap_with_spin_orbit_eV": 7.02}, "structure": {"cell": {"a": 5.338, "b": 9.584, "c": 4.824}, "sites": [["Ra", "2a", 0, 0.2043, 0], ["B", "2a", 0, 0.6335, 0.0835], ["Cl", "2a", 0, 0.9801, 0.499], ["F", "2a", 0, 0.4956, -0.0035], ["F", "2a", 0, 0.6428, 0.3734], ["F", "4b", 0.2164, 0.7018, 0.984]], "relaxed_in": "r²SCAN", "starting_structure": "a guess, made by putting other elements into another crystal's structure, with its cell estimated from like compounds, by learned potentials and a fit to DFT's volumes"}, "ground_state": {"method": "r²SCAN", "program": "dft", "energy_above_hull_meV_per_atom": 0, "band_gap_eV": 6.34, "band_gap_with_spin_orbit_eV": 6.31, "magnetic_order": "none"}, "notes_on_the_results": {"notes": ["The valence bands are as high at the zone-boundary point k = (0, 0.5, 0), to within 0.01 eV."], "on_the_method": {"known_error": "In our tests on 19 halides to which it gave over 6 eV, HSE06 was 2 eV narrower than the measured gap on average."}}, "run_times": {"this_property": ["HSE06 single point with band energies, 2 runs (14 atoms): 9 s (18 k-points, bands at 1 k-point) and 37 s (24 k-points, bands at 3 k-points) on 16 vCPUs (Intel Xeon).", "HSE06+SOC single point with band energies (14 atoms, 18 k-points, bands at 1 k-point): 3.5 min on 32 vCPUs (AMD EPYC).", "Together these used 2.1 vCPU-hours."]}}